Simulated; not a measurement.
{"formula": "ScAlCr2O6", "space_group": "R3", "property": "phonon spectrum", "method": {"name": "harmonic phonons by finite displacements in r²SCAN+U", "program": "The DFT code for the forces and phonopy 4.13 for the interpolation, with our own scripts for the force constants and sums", "known_error": "In our tests of r²SCAN on magnetic insulators, mostly with a U, the highest optical frequency at Γ, without any longitudinal shift, was typically 1% from the measured one and at worst 35% (17 crystals), and the entropy, which lacks the spins' part, up to 22% too low (4)."}, "notes": ["The force constants are from frozen waves at 4 distinct wavevectors, on a superlattice that is at least 10 Å across.", "The LO–TO splitting is from Born charges and ε∞ found by perturbation theory with PBEsol+U, on the crystal as relaxed in PBEsol+U, with a U of 2.8 eV on Cr, so the longitudinal modes and the highest frequency are less sure than the rest.", "The optical frequencies at Γ are without the shift of the longitudinal modes.", "The sums over the modes are given whether or not the crystal survives to each temperature, and leave out anharmonicity, thermal expansion and the spins' part.", "An instability between the calculated wavevectors could be missed, as could a weak one to a uniform strain.", "The Debye temperature is that of a Debye spectrum with the same mean frequency, and can lie far from the usual one, which rests on the sound waves.", "The dispersion's lines are in the reciprocal axes of the conventional cell, and run from Γ up to the wave that doubles the primitive cell. A point with * is interpolated, which is least sure for the lowest branches, and can make a real mode imaginary. At ζ = 0 the longitudinal modes have their shift for that direction.", "Wavevectors q are in the reciprocal axes of the conventional cell.", "The remaining notes are on the crystal's structure and ground state.", "In our tests on oxides, the gap in r²SCAN with a U missed measured ones by 0.5 eV on average, and was about as often too wide as too narrow.", "r²SCAN+U can choose the wrong magnetic order, or give one to a crystal that really has none."], "structure": {"cell": {"a": 5.021, "c": 13.595}, "sites": [["Sc", "3a", 0, 0, 0], ["Al", "3a", 0, 0, 0.4916], ["Cr", "3a", 0, 0, 0.2907], ["Cr", "3a", 0, 0, 0.795], ["O", "9b", 0.0152, 0.7173, 0.3938], ["O", "9b", 0.023, 0.3464, 0.5542]], "relaxed_in": "r²SCAN+U (U = 1 eV on Cr)", "starting_structure": "a calculated one from the Alexandria database"}, "values": {"has_imaginary_modes": false, "highest_frequency_cm-1": 731, "optical_frequencies_at_gamma_cm-1": [236, 285, 285, 323, 332, 332, 337, 337, 375, 391, 391, 440, 441, 441, 468, 494, 494, 505, 505, 509, 551, 578, 578, 628, 628, 646, 686], "highest_longitudinal_frequency_at_gamma_cm-1": 730, "frequencies_at_zone_boundary_cm-1": {"q = (0, 1/2, 1)": [159, 178, 199, 230, 242, 262, 276, 280, 302, 331, 348, 359, 388, 399, 426, 441, 450, 476, 485, 505, 521, 537, 545, 567, 572, 587, 644, 663, 683, 715], "q = (1/2, 0, 1/2)": [160, 170, 182, 199, 236, 259, 310, 324, 337, 345, 351, 365, 383, 398, 407, 423, 457, 463, 472, 485, 519, 530, 542, 556, 577, 593, 652, 672, 711, 715], "q = (0, 0, 3/2)": [174, 174, 190, 190, 204, 268, 310, 332, 332, 339, 376, 376, 402, 402, 412, 431, 431, 445, 489, 489, 510, 510, 575, 575, 586, 627, 627, 630, 715, 725]}, "dispersion_cm-1": {"(ζ, 0, 0)": {"ζ = 0": [0, 0, 0, 236, 285, 293, 323, 332, 333, 337, 341, 375, 391, 394, 440, 441, 445, 468, 494, 497, 505, 509, 551, 567, 578, 625, 628, 646, 686, 730], "ζ = 3/4*": [143, 156, 199, 226, 242, 247, 286, 314, 332, 348, 359, 366, 390, 405, 412, 436, 442, 463, 482, 500, 515, 521, 559, 568, 584, 597, 635, 657, 708, 714], "ζ = 3/2": [159, 178, 199, 230, 242, 262, 276, 280, 302, 331, 348, 359, 388, 399, 426, 441, 450, 476, 485, 505, 521, 537, 545, 567, 572, 587, 644, 663, 683, 715]}, "(ζ, ζ, 0)": {"ζ = 0": [0, 0, 0, 236, 285, 293, 323, 332, 333, 337, 341, 375, 391, 394, 440, 441, 445, 468, 494, 497, 505, 509, 551, 567, 578, 625, 628, 646, 686, 730], "ζ = 1/3*": [169, 185, 190, 214, 224, 255, 277, 298, 331, 343, 355, 377, 385, 398, 408, 429, 455, 470, 486, 494, 518, 526, 543, 556, 571, 587, 652, 672, 704, 710], "ζ = 1/2": [159, 178, 199, 230, 242, 262, 276, 280, 302, 331, 348, 359, 388, 399, 426, 441, 450, 476, 485, 505, 521, 537, 545, 567, 572, 587, 644, 663, 683, 715]}, "(0, 0, ζ)": {"ζ = 0": [0, 0, 0, 241, 285, 285, 330, 332, 332, 337, 337, 391, 391, 409, 440, 441, 441, 468, 494, 494, 505, 505, 551, 578, 578, 628, 628, 643, 684, 714], "ζ = 3/4*": [99, 99, 156, 236, 245, 253, 317, 323, 331, 364, 369, 383, 388, 400, 425, 430, 444, 458, 484, 489, 511, 512, 568, 572, 580, 627, 629, 635, 703, 719], "ζ = 3/2": [174, 174, 190, 190, 204, 268, 310, 332, 332, 339, 376, 376, 402, 402, 412, 431, 431, 445, 489, 489, 510, 510, 575, 575, 586, 627, 627, 630, 715, 725]}}, "density_of_states": {"bin_width_cm-1": 40, "percent_of_modes": [0, 0, 1, 2, 6, 6, 5, 6, 10, 8, 9, 8, 9, 8, 8, 2, 5, 5, 1]}, "mean_frequency_cm-1": 426, "mean_frequency_by_element_cm-1": {"Sc": 296, "Al": 398, "Cr": 322, "O": 487}, "debye_temperature_of_the_mean_frequency_K": 817, "widest_gap_cm-1": 0, "zero_point_energy_meV_per_atom": 79.2, "vibrational_free_energy_meV_per_atom": {"50 K": 79, "100 K": 79, "200 K": 74, "298 K": 64, "600 K": -2, "1000 K": -144}, "vibrational_entropy_J_per_K_mol_atoms": {"50 K": 0.2, "100 K": 1.7, "200 K": 7.3, "298 K": 13.4, "600 K": 27.7, "1000 K": 39.7}, "isochoric_heat_capacity_J_per_K_mol_atoms": {"50 K": 0.8, "100 K": 4.3, "200 K": 12.6, "298 K": 17.6, "600 K": 22.7, "1000 K": 24.1}, "isochoric_specific_heat_at_298_K_J_per_g_K": 0.645, "mean_on_site_force_constant_N_per_m": {"Sc": 278, "Al": 277, "Cr": 368, "O": 243}, "rms_displacement_along_one_axis_at_298_K_Å": {"Sc": 0.059, "Al": 0.058, "Cr": 0.052, "O": 0.063}, "rms_displacement_along_one_axis_at_0_K_Å": {"Sc": 0.039, "Al": 0.043, "Cr": 0.035, "O": 0.05}, "rms_displacement_by_axis_at_298_K_Å": {"Sc": {"c": 0.061, "perpendicular to c": 0.059}, "Al": {"c": 0.059, "perpendicular to c": 0.057}, "Cr": {"c": 0.053, "perpendicular to c": 0.051}, "O": {"c": 0.066, "perpendicular to c": 0.062}}}, "ground_state": {"method": "r²SCAN+U", "program": "dft", "energy_above_hull_meV_per_atom": 45, "magnetic_order": "ferromagnetic"}, "notes_on_the_results": {"notes": ["The zone's boundary is listed only where a wave doubles the cell. The softest mode there has 35% of its kinetic energy on Sc, 34% on Cr and 26% on O. Sc moves furthest.", "The spectrum has no gap wider than 6 cm⁻¹.", "The forces are those of its calculated ferromagnetic order at 0 K."]}, "run_times": {"this_property": ["r²SCAN+U single point (10 atoms, 200 k-points, spin-polarised): 19 s on 4 vCPUs (AMD EPYC).", "r²SCAN+U single point, 92 runs (spin-polarised): from 12 s (10 atoms, 200 k-points) to 29 s (20 atoms, 100 k-points) on 16 vCPUs (AMD EPYC), summing to 32 min.", "PBEsol+U single point, 2 runs (10 atoms, spin-polarised): 9 s (98 k-points) and 18 s (432 k-points) on 4 vCPUs (AMD EPYC).", "PBEsol+U relaxation (10 atoms, 98 k-points, spin-polarised, 5 steps): 14 s on 4 vCPUs (AMD EPYC).", "PBEsol+U single point with band energies (10 atoms, 432 k-points, bands at 91 k-points, spin-polarised): 12 s on 16 vCPUs (AMD EPYC).", "PBEsol+U single point with band energies, 2 runs (10 atoms, 432 k-points, spin-polarised): 18 s (bands at 23 k-points) and 18 s (bands at 15 k-points) on 4 vCPUs (AMD EPYC).", "PBEsol+U DFPT permittivity and Born charges with their ground state (10 atoms, 162 k-points, further k-points of its own for the field's response, spin-polarised): 13 s on 16 vCPUs (AMD EPYC).", "phonopy, phonon spectrum and thermal properties from given force constants (10 atoms): 6 s on 4 vCPUs (AMD EPYC).", "phonopy, phonon density of states from given force constants (10 atoms): 4 s on 4 vCPUs (AMD EPYC).", "phonopy, phonon dispersion from given force constants (10 atoms): 2 s on 4 vCPUs (AMD EPYC).", "Together these used 8.7 vCPU-hours."]}}